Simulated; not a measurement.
{"formula": "TiFeSb", "space_group": "Pnma", "property": "orbital make-up of the electronic states", "method": {"name": "r²SCAN, with Löwdin's projections of the states", "program": "our DFT code", "known_error": "In our tests on 61 crystals, our DFT code and VASP agreed within 0.05 eV on a centre and 1 point on a share nine times in ten, but another choice of orbitals often changes a share by 10 to 60% of itself, and typically moves a centre by 0.1 eV, or by 0.3 for an early metal's d and 0.7 for a metal's p."}, "notes": ["Our DFT code projects the states on free atoms' orbitals, made orthogonal by Löwdin's method, and our own script averages over energy, so counts and shares are approximate.", "A shell's centre is the mean energy of the middle 80% of its filled states, over all its element's atoms, and its marks are the means around their 10% and 90% points. Its count includes its share of the bonds, so a formally empty shell has one too.", "Energies are from the Fermi level, and states are counted down to −12 eV, or −17 for Ti 3d, Sb 5s and Sb 5p. A shell may have gaps between its marks, so its centre is a mean and needn't be a level. Weight in a distant band can pull a mark far out, and the centre too.", "Densities of states are of both spins, and are converged to about 5%, except beside narrow peaks and in dips. Those at the Fermi level are averaged over about 0.1 eV, so beside a steep edge they take in its tail.", "The rest of the states lies in shells that aren't named, such as most elements' outer s, or in no orbital, as between the atoms. Most metals' empty p shells aren't projected on, so their neighbours' counts and shares take in part of that weight.", "These states are calculated without spin–orbit coupling, which would split Sb 5p.", "The remaining notes are on the crystal's structure and ground state.", "r²SCAN puts the magnetic metals Cr, Fe and Co too low in energy beside many of their compounds, so one that has been made can seem unstable, most of all where that element is among its competing phases.", "r²SCAN can give a metal moments that are too large, or that the real one lacks, and can choose the wrong order."], "caution": "The crystal's structure or ground state is in some doubt; see the notes after the results.", "structure": {"cell": {"a": 6.638, "b": 4.239, "c": 7.285}, "sites": [["Ti", "4c", 0.0027, 0.25, 0.241], ["Fe", "4c", 0.1293, 0.25, 0.5743], ["Sb", "4c", 0.2407, 0.25, 0.9112]], "relaxed_in": "r²SCAN", "starting_structure": "a guess, made by putting other elements into a known structure and scaling its cell"}, "values": {"filled_shells": {"Ti 3d": {"electrons_per_atom": 3.0, "centre_eV": -1.99, "lower_mark_eV": -5.1, "upper_mark_eV": -0.6}, "Fe 3d": {"electrons_per_atom": 6.9, "centre_eV": -2.47, "lower_mark_eV": -4.4, "upper_mark_eV": -0.8}, "Sb 5s": {"electrons_per_atom": 1.5, "centre_eV": -10.87, "lower_mark_eV": -11.7, "upper_mark_eV": -7.9}, "Sb 5p": {"electrons_per_atom": 3.9, "centre_eV": -4.32, "lower_mark_eV": -6.2, "upper_mark_eV": -1.9}}, "states_at_the_fermi_level_per_eV_per_atom": 0.38, "mean_states_per_eV_per_atom_in_ranges_from_the_fermi_level": {"−1.5 to 0 eV": 0.82, "−0.3 to 0 eV": 0.42, "0 to 0.3 eV": 0.49, "0 to 1.5 eV": 1.08}, "shares_at_the_fermi_level_percent": {"Fe 3d": 47, "Ti 3d": 39, "Sb 5p": 7, "the rest": 6}, "states_at_the_fermi_level_per_eV_per_atom_of_its_element": {"Ti 3d": 0.44, "Fe 3d": 0.54, "Sb 5s": 0.005, "Sb 5p": 0.083}}, "ground_state": {"method": "r²SCAN", "program": "our DFT code", "energy_above_hull_meV_per_atom": 113, "magnetic_order": "antiferromagnetic"}, "notes_on_the_results": {"notes": ["Within 1.5 eV of the Fermi level the density of states, per eV and atom and averaged over about 0.1 eV, is highest (1.97) at +1.25 eV. Within 1.5 eV of the Fermi level it is lowest (0.37) at −0.05 eV.", "The remaining notes are on the crystal's structure and ground state.", "Another structure of this formula, one from the Materials Project in space group F-43m, lies 91 meV per atom below the crystal."]}, "run_times": {"this_property": ["Our DFT code, r²SCAN single point with density of states (12 atoms, 270 k-points, 1,440-point k-mesh for the density of states, spin-polarised): 2.8 min on 16 vCPUs (Intel Xeon)."]}}